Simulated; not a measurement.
{"series": "S on N's site in β-Si3N4, at each charge, as a scatterer of heat", "what_changes": "the charge", "about": "These values are gathered from the members' own records, and the series may have further members that aren't given here. A pair of members is compared in the methods that have both. The methods disagree on it if two put it in opposite orders, each by more than any stated margin, and it's otherwise too close to tell if one is within that margin. Signs are counted likewise. A percentage is null where the mean size is within the margin. Agreement between methods doesn't show that they're right.", "quantities": [{"quantity": "the thermal resistivity that 1e20 defects per cm³ add at 300 K, in m K/kW", "methods_and_checks": ["Each value is from VASP's force constants in that method, our T-matrix for one defect, and phono3py's Boltzmann equation, with our own sum over the three lowest branches. HSE06 and PBEsol take part of their force constants from r²SCAN, so the three aren't independent. Scattering by free carriers is left out, and for dopants that give them the measured added resistivity is typically four times r²SCAN's. For other impurities r²SCAN's is typically off by a factor of 1.6, either way. Both missed our pass mark of 1.5. Defects nearly always lower the conductivity, so the tally of signs says little here."], "members": [{"member": "a charge of +1", "note": "It's at 2c (0.3333, 0.6667, 0.25). Our conductivity of pure β-Si3N4 is 1.5 to 2 times the measured one.", "r²SCAN": 3.05, "HSE06": 3.11, "PBEsol": 3.73}, {"member": "a charge of −1", "note": "It's at 2c (0.3333, 0.6667, 0.25). Our conductivity of pure β-Si3N4 is 1.5 to 2 times the measured one.", "r²SCAN": 4.62, "HSE06": 4.71, "PBEsol": 5.62}], "agreement": {"all methods": {"on_each_member's_sign": {"agree": 2, "disagree": 0}, "on_each_pair's_order": {"agree": 1, "disagree": 0}}, "HSE06 against r²SCAN": {"on_each_member's_sign": {"agree": 2, "disagree": 0}, "on_each_pair's_order": {"agree": 1, "disagree": 0}, "mean_difference": 0.075, "mean_absolute_difference_as_percent_of_the_mean_size": 2.0, "mean_absolute_difference_in_changes_between_members_as_percent_of_their_mean_size": 1.9}, "PBEsol against r²SCAN": {"on_each_member's_sign": {"agree": 2, "disagree": 0}, "on_each_pair's_order": {"agree": 1, "disagree": 0}, "mean_difference": 0.84, "mean_absolute_difference_as_percent_of_the_mean_size": 21.9, "mean_absolute_difference_in_changes_between_members_as_percent_of_their_mean_size": 20.4}}}, {"quantity": "the fall in the conductivity, as a mean over directions, at 300 K with 1e20 defects per cm³, in per cent", "methods_and_checks": ["Each value is from VASP's force constants in that method, our T-matrix for one defect, and phono3py's Boltzmann equation, with our own sum over the three lowest branches. HSE06 and PBEsol take part of their force constants from r²SCAN, so the three aren't independent. Scattering by free carriers is left out, and for dopants that give them the measured added resistivity is typically four times r²SCAN's. For other impurities r²SCAN's is typically off by a factor of 1.6, either way. Both missed our pass mark of 1.5. Defects nearly always lower the conductivity, so the tally of signs says little here."], "members": [{"member": "a charge of +1", "note": "It's at 2c (0.3333, 0.6667, 0.25). Our conductivity of pure β-Si3N4 is 1.5 to 2 times the measured one.", "r²SCAN": 38.8, "HSE06": 39.2, "PBEsol": 38.1}, {"member": "a charge of −1", "note": "It's at 2c (0.3333, 0.6667, 0.25). Our conductivity of pure β-Si3N4 is 1.5 to 2 times the measured one.", "r²SCAN": 49.0, "HSE06": 49.4, "PBEsol": 48.1}], "agreement": {"margin": 1.0, "all methods": {"on_each_member's_sign": {"agree": 2, "disagree": 0}, "on_each_pair's_order": {"agree": 1, "disagree": 0}}, "HSE06 against r²SCAN": {"on_each_member's_sign": {"agree": 2, "disagree": 0}, "on_each_pair's_order": {"agree": 1, "disagree": 0}, "mean_difference": 0.4, "mean_absolute_difference_as_percent_of_the_mean_size": 0.9, "mean_absolute_difference_in_changes_between_members_as_percent_of_their_mean_size": 0.0}, "PBEsol against r²SCAN": {"on_each_member's_sign": {"agree": 2, "disagree": 0}, "on_each_pair's_order": {"agree": 1, "disagree": 0}, "mean_difference": -0.8, "mean_absolute_difference_as_percent_of_the_mean_size": 1.8, "mean_absolute_difference_in_changes_between_members_as_percent_of_their_mean_size": 2.0}}}, {"quantity": "the guest's mean stiffness against being moved alone, as a change in per cent from that of the atom that it replaces", "methods_and_checks": ["Each value is from VASP's force constants in that method, our T-matrix for one defect, and phono3py's Boltzmann equation, with our own sum over the three lowest branches. HSE06 and PBEsol take part of their force constants from r²SCAN, so the three aren't independent. Scattering by free carriers is left out, and for dopants that give them the measured added resistivity is typically four times r²SCAN's. For other impurities r²SCAN's is typically off by a factor of 1.6, either way. Both missed our pass mark of 1.5."], "members": [{"member": "a charge of +1", "note": "It's at 2c (0.3333, 0.6667, 0.25). Our conductivity of pure β-Si3N4 is 1.5 to 2 times the measured one.", "r²SCAN": -26.0, "HSE06": -26.0, "PBEsol": -27.0}, {"member": "a charge of −1", "note": "It's at 2c (0.3333, 0.6667, 0.25). Our conductivity of pure β-Si3N4 is 1.5 to 2 times the measured one.", "r²SCAN": -33.0, "HSE06": -34.0, "PBEsol": -35.0}], "agreement": {"margin": 2.0, "all methods": {"on_each_member's_sign": {"agree": 2, "disagree": 0}, "on_each_pair's_order": {"agree": 1, "disagree": 0}}, "HSE06 against r²SCAN": {"on_each_member's_sign": {"agree": 2, "disagree": 0}, "on_each_pair's_order": {"agree": 1, "disagree": 0}, "mean_difference": -0.5, "mean_absolute_difference_as_percent_of_the_mean_size": 1.7, "mean_absolute_difference_in_changes_between_members_as_percent_of_their_mean_size": 14.3}, "PBEsol against r²SCAN": {"on_each_member's_sign": {"agree": 2, "disagree": 0}, "on_each_pair's_order": {"agree": 1, "disagree": 0}, "mean_difference": -1.5, "mean_absolute_difference_as_percent_of_the_mean_size": 5.1, "mean_absolute_difference_in_changes_between_members_as_percent_of_their_mean_size": 14.3}}}]}